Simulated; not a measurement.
{"formula": "CsGeF5", "space_group": "Imma", "property": "band gap", "method": {"name": "HSE06, without phonons or spin–orbit coupling, but for the values that name the coupling", "program": "dft"}, "notes": ["Coordinates of k are in the reciprocal axes of the conventional cell."], "caution": "The crystal's structure or ground state is in some doubt; see the notes after the results.", "structure": {"cell": {"a": 7.585, "b": 8.263, "c": 8.155}, "sites": [["Cs", "4e", 0, 0.25, 0.7225], ["Ge", "4c", 0.25, 0.25, 0.25], ["F", "4e", 0, 0.25, 0.2961], ["F", "8g", 0.25, 0.0365, 0.25], ["F", "8i", 0.2108, 0.25, 0.0371]], "relaxed_in": "r²SCAN", "starting_structure": "a calculated one from the Alexandria database"}, "values": {"band_gap_eV": 7.9, "gap_type": "indirect, but nearly direct", "valence_top_at": "zone-boundary point k = (0, 1, 0)", "conduction_bottom_at": "Γ", "least_direct_gap_eV": 7.93, "least_direct_gap_at": "Γ", "band_gap_with_spin_orbit_eV": 7.9}, "ground_state": {"method": "r²SCAN", "program": "dft", "energy_above_hull_meV_per_atom": 28, "band_gap_eV": 6.42, "magnetic_order": "none"}, "notes_on_the_results": {"notes": ["Spin–orbit coupling doesn't change the gap in r²SCAN on this structure, and so is taken not to change HSE06's.", "The remaining notes are on the crystal's structure and ground state.", "The crystal lies 28 meV per atom above another structure of this formula, one built by analogy with a form of RbCrF₅, in space group Pmc2_1."], "on_the_method": {"known_error": "In our tests on 19 halides to which it gave over 6 eV, HSE06 was 2 eV narrower than the measured gap on average."}}, "run_times": {"this_property": ["HSE06 single point with band energies (14 atoms, 3×3×3 k-mesh, bands at 7 k-points): 18 s on 16 vCPUs (Intel Xeon).", "r²SCAN+SOC single point with band energies (14 atoms, 32 k-points, with a search for the band edges over many further k-points): 15 s on 16 vCPUs (Intel Xeon).", "Together these used 8.8 vCPU-minutes.", "Of these, the runs added for a study of the band edges with spin–orbit coupling (methods run: r²SCAN+SOC) used 4.0 vCPU-minutes.", "A calculation may also rest on runs that weren't added for it."]}}